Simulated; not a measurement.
{"property": "migration barrier of a dopant or an impurity", "host": "HfO2", "host_structure": "polar orthorhombic", "guest": "Zr", "defect": "interstitial Zr", "charge": 4, "unpaired_electrons": 0, "choice_of_charge": "A rough first look in r²SCAN tried the charges +4, +3 and +2. This one was taken as the lowest of those over part of the gap. It needn't be the stable one at a given Fermi level.", "definition": "The highest point of the lowest path that was found on which the guest can travel without end in at least one direction, counted from the defect's lowest form (a form is a relaxed local minimum), at a fixed charge and spin. As for diffusion in equilibrium, the path needn't pass through that form, though a guest that starts there has to get out of it first. The guest may take a host atom's site while that atom stays beside it (within 3.3 Å for the lowest form, unless the path has a lower one, and about 4.7 Å on the way, or 0.3 Å more in the larger cell). It leaves out the energy to form the defect, and any trapping at others.", "method": "Plane-wave PAW DFT in our DFT code, on the host's r²SCAN lattice, with the supercell fixed and all atoms free. Forms were relaxed from many starts and joined by climbing-image elastic bands, in r²SCAN at 420 eV, in 96 sites with one mean-value k-point. The search then went on from its low forms and hops in 288 sites with the Γ point. In all it took 145 relaxations and 86 bands in r²SCAN. r²SCAN's barrier is from single points on the deciding structures, at 520 eV with one mean-value k-point. HSE06's adds to each of those the change from r²SCAN to HSE06 in the 96-site cell, where both relaxed the forms and the bands. HSE06 had no search of its own. The barrier has no spin polarisation. Single points at 420 eV, with the searches' k-points, then tested the lowest form and the highest saddle against r²SCAN's triplet and, if that lay under 2.5 eV above, against a start with opposite spins. Warnings about magnetism can come from those. A charged cell has a uniform background, and no correction, which would nearly cancel in a barrier. There is no zero-point, thermal, spin–orbit or added dispersion term.", "known_errors": "Against measured barriers of interstitials, r²SCAN missed 13 in covalent semiconductors, mostly silicon, by 0.11 eV on average (at worst 0.75 too low); 5 of H, Li and He in TiO₂, SnO₂ and In₂O₃ by 0.42 eV on average (at worst 1.15 too low); and 10 loosely measured ones, most in nitrides, by 0.43 eV on average (at worst 1.15 too low). HSE06 did about as well. None was of a halogen or in HfO₂, ZrO₂ or Al₂O₃, and a measured barrier can include trapping or be along a harder direction. The search can miss a lower form or path. A second one, with other random starts and twice the effort, moved 3 of 97 barriers by over 0.1 eV. VASP, on the same structures, came within 0.02 eV of 18 r²SCAN barriers of closed-shell defects in hosts with a gap, on average, and 0.11 at worst.", "doubts": ["Some of these results are doubtful; see the notes after them."], "migration_barrier_eV": {"r2SCAN": 2.69, "HSE06": 2.76}, "r2SCAN_barrier_is_for_travel": "along [0 0 1]", "directions": {"about": "These are r²SCAN's as relaxed, and those by extent count from form A. Directions and planes are in the conventional cell, and stand for their equivalents, which together may span more dimensions than one path does. All but the lowest had a lighter search, and so are upper bounds.", "r2SCAN_barriers_by_extent_of_travel_eV": {"along [0 0 1]": 2.7, "within the (0 1 0) plane": 3.06, "in all three dimensions": 3.15}, "if_it_never_rests_on_a_host_site": {"r2SCAN_barrier_eV": 2.44, "from_a_form_whose_r2SCAN_energy_is_eV": 0.25, "which_is": "Zr between the sites. Nearest to the guest are 5 O at 1.95 to 2.10 Å and 1 O at 2.32 Å."}}, "path": {"about": "Structures and energies here are r²SCAN's as relaxed, before the final single points, and energies count from form A. A letter stands for all of a form's copies by symmetry, and a hop may be taken either way. Up to five of the lowest forms are listed, with those on the path. Other atoms than those named may lie well off their sites.", "forms": {"A": {"r2SCAN_energy_eV": 0.0, "is": "Zr 0.4 Å from a site of Hf, with a displaced Hf atom 2.9 Å from it. Nearest to the guest are 4 O at 1.94 to 2.17 Å and 1 O at 2.37 Å."}, "B": {"r2SCAN_energy_eV": 0.15, "is": "Zr 0.5 Å from a site of Hf, with a displaced Hf atom 2.8 Å from it. Nearest to the guest are 6 O at 1.97 to 2.19 Å."}, "C": {"r2SCAN_energy_eV": 0.25, "is": "Zr between the sites. Nearest to the guest are 5 O at 1.95 to 2.10 Å and 1 O at 2.32 Å."}}, "hops": [{"hop": 1, "between": ["C", "B"], "largest_moves": "Zr by 2.2 Å and Hf by 2.1 Å", "r2SCAN_energies_along_it_eV": [0.25, 0.44, 0.94, 1.26, 1.24, 1.17, 0.82, 0.56, 0.26, 0.15]}, {"hop": 2, "between": ["C", "C"], "largest_moves": "Zr by 3.4 Å", "r2SCAN_energies_along_it_eV": [0.25, 0.4, 0.99, 1.85, 2.7, 2.37, 1.81, 0.69, 0.33, 0.25], "is_the_highest": true}], "a_sequence_of_hops_that_repeats": [1, 2, 1], "at_the_highest_saddle": "Nearest to the guest are 6 O at 1.97 to 2.22 Å.", "r2SCAN_top_of_the_lowest_path_found_that_passes_through_A_as_relaxed_eV": 2.85}, "r2SCAN_as_relaxed_by_sites_in_the_supercell_eV": {"96": 2.22, "288": 2.7, "96, for the larger cell's form and saddle": 2.22}, "structures": {"about": "The cells are the host's r²SCAN ones. The atoms are those within 4.5 Å of the guest, in Å from it, as r²SCAN relaxed them. The saddle needn't lie beside the lowest form.", "space_group": "Pca2_1 (29)", "conventional_cell_ang": [[5.246, 0.0, 0.0], [0.0, 5.03, 0.0], [0.0, 0.0, 5.059]], "supercell_ang": [[10.493, 0.0, 10.118], [10.493, 0.0, -10.118], [0.0, 15.091, -10.118]], "lowest_form": ["Zr 0.00 0.00 0.00", "O 0.88 -1.38 -1.03", "O -0.68 -0.67 1.75", "O -1.76 -0.67 -0.89", "O 0.95 1.70 0.97", "O -0.85 1.63 -1.50", "O -1.67 1.60 0.93", "O 1.84 -1.07 1.41", "O 1.69 1.55 -1.48", "Hf -0.39 2.88 0.00", "Hf 0.29 -2.37 2.39", "Hf -2.46 0.33 2.41", "Hf 2.61 -2.35 -0.23", "Hf -2.28 0.34 -2.70", "O -0.59 -0.66 -3.47", "Hf -2.71 -2.35 -0.19", "O 3.45 -0.63 -0.91", "Hf 0.30 -2.36 -2.79", "O -1.28 -3.27 1.09", "O -1.09 -3.29 -1.46", "O -3.27 -1.30 1.59", "Hf 2.95 0.30 2.46", "Hf 2.73 2.76 -0.13", "Hf 0.39 2.68 -2.92", "Hf 2.93 0.36 -2.69", "O 1.36 -3.62 1.08", "O -1.07 1.66 3.56", "Hf 0.33 2.96 2.85", "O 0.91 3.94 -1.02", "O 1.59 1.46 3.59", "O 2.06 -1.33 -3.44", "O -3.76 1.31 -1.42", "Hf -3.22 2.75 -0.07", "O 1.53 -3.71 -1.46", "O 3.86 1.67 1.15", "O 0.89 -1.28 4.09", "O 1.39 1.28 -4.03"], "highest_saddle": ["Zr 0.00 0.00 0.00", "O 0.93 1.58 0.73", "O -0.75 -1.75 -0.59", "O -1.82 0.69 0.56", "O -0.50 1.17 -1.68", "O 1.86 -1.09 -0.32", "O 0.26 -1.04 1.94", "Hf 2.25 -0.03 1.49", "Hf -1.87 -0.45 -1.93", "Hf -1.17 2.62 1.10", "O 0.00 -1.24 -2.88", "O 2.00 0.80 -2.31", "Hf 1.25 2.52 -1.58", "Hf 1.04 -2.68 -1.57", "Hf -1.19 -2.84 1.13", "O -0.62 1.54 2.92", "O -3.10 -1.28 -0.54", "O 3.43 0.87 0.19", "O -2.49 -1.58 2.13", "O 0.62 -3.60 0.29", "O -0.04 3.75 -0.28", "Hf -1.50 -0.19 3.47", "O 2.14 0.76 3.29", "Hf -3.87 -0.24 1.02", "Hf 3.73 -0.23 -1.59", "O 2.96 -1.64 2.33", "O 2.66 -1.66 -2.76", "O -3.32 0.80 -2.45", "O 2.59 3.44 -0.31", "O -2.70 3.37 -0.26", "Hf 1.46 -0.27 -4.10", "O -3.26 0.75 2.84", "O -2.70 -1.84 -3.02", "O -0.59 -3.69 -2.43"]}, "notes_on_the_results": {"doubts": ["r²SCAN's barrier changed by +0.48 eV from the smaller supercell to the larger, so it may not be converged in the cell's size."]}, "warnings_in_any_run_including_those_set_aside": {"cutoff_below_recommended": "The cutoff of 420 eV is below the recommended 500 eV.", "changed_orbitals": "An atom's p, d or f electrons moved to other orbitals or atoms between two SCF runs.", "changed_spin": "The magnetic moment of an atom or the cell changed by 0.1 Bohr magnetons between two SCF runs.", "neb_end_point": "The last end point has a residual force of 0.644 eV/Å, so the barrier from this end point is underestimated.", "lost_moment": "An atom or the cell lost its initial magnetic moment."}, "run_times": ["a first look at one charge, with several r²SCAN relaxations side by side, in our DFT code (97 atoms): 804 s on 16 vCPUs (AMD EPYC).", "a stretch of the search, which is many r²SCAN relaxations and elastic bands, in our DFT code, 5 runs (97 to 289 atoms): 2,244 to 6,662 s each on 16 vCPUs (AMD EPYC).", "r²SCAN single point, in our DFT code, 2 runs (97 atoms): 39 to 41 s each on 16 vCPUs (AMD EPYC).", "r²SCAN single point, at the higher cutoff and on the finer mesh, in our DFT code, 3 runs (289 atoms): 160 to 230 s each on 16 vCPUs (AMD EPYC).", "relaxations in r²SCAN and then in HSE06, in our DFT code, 2 runs (97 atoms): 122 to 144 s each on 16 vCPUs (AMD EPYC).", "elastic bands in r²SCAN and then in HSE06, with their ends' relaxations, in our DFT code (97 atoms): 1,567 s on 16 vCPUs (AMD EPYC).", "HSE06 single point, in our DFT code (97 atoms): 89 s on 16 vCPUs (AMD EPYC).", "r²SCAN single points that test a closed shell against spin-polarised states, in our DFT code, 3 runs (97 to 289 atoms): 126 to 452 s each on 16 vCPUs (AMD EPYC)."]}